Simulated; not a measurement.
{"series": "CH2N* → HCN* + H* on Mo₃Si(110)", "what_changes": "the layer that covers the face", "about": "These values are gathered from the members' own records, and the series may have further members that aren't given here. A pair of members is compared in the methods that have both. The methods disagree on it if two put it in opposite orders, each by more than any stated margin, and it's otherwise too close to tell if one is within that margin. Signs are counted likewise. A percentage is null where the mean size is within the margin. Agreement between methods doesn't show that they're right.", "quantities": [{"quantity": "the top above the reactants, in eV", "methods_and_checks": ["Plane-wave PAW DFT. rev-vdW-DF2 made the structures and vibrations, from starts that learned potentials proposed, and r²SCAN+rVV10, optB88-vdW and RPBE are single points on those structures. optB88-vdW is close kin to rev-vdW-DF2, so their agreement shows little. RPBE has no dispersion, so it binds large fragments too weakly, to the slab and to each other. A star marks what is adsorbed. Energies are electronic, with no zero-point energy unless they say so. PET-MAD ran with D3 dispersion. A covered cell keeps its whole layer, and no barrier to getting through that is counted. Against 15 barriers of small molecules on Ru, Rh, Ir and NiAl, derived from measurements (three are those of functionals that match molecular beams, one of them RPBE), the mean absolute error was 0.41 eV (46% of the mean size) in rev-vdW-DF2, 0.50 (55%) in r²SCAN+rVV10, 0.35 (39%) in optB88-vdW and 0.16 (18%) in RPBE. On average rev-vdW-DF2 put the 7 from the gas 0.56 eV (77%) too low, the 5 splittings on the surface 0.29 eV (31%) too low and the 3 recombinations 0.28 eV (22%) too high. In rev-vdW-DF2, 29 differences between them of over 0.2 eV (0.87 on average) were 58% off, and 86% had the right sign. So rev-vdW-DF2 missed our pass mark (0.2 eV and 25%, with differences under 50% off and 85% right in sign). RPBE met it. Trends between faces are barely tested. No measured case had a halogen, a precursor or a large ligand, or was on Mo or a silicide. That check is of clean faces. Among spectators only two values were checked, water's binding among O on Ru and CO's barrier to burning among O on Rh (with 0.44 of a layer, against the measured 0.5), and the mean absolute error was 0.18 eV (20% of the mean size) in rev-vdW-DF2, 0.33 (37%) in r²SCAN+rVV10, 0.18 (21%) in optB88-vdW and 0.27 (30%) in RPBE. These are too few for a pass."], "members": [{"member": "none", "rev-vdW-DF2": 1.15, "r²SCAN+rVV10": 1.17, "optB88-vdW": 1.25, "RPBE": 1.22}, {"member": "N*, 16 in the cell, or 11.8 a nm²", "note": "Its own record lists doubts. ", "r²SCAN+rVV10": 1.46, "optB88-vdW": 1.51, "RPBE": 1.62}, {"member": "Si*, 24 in the cell, or 17.7 a nm²", "note": "Its own record lists doubts. ", "rev-vdW-DF2": 1.49, "r²SCAN+rVV10": 1.44, "optB88-vdW": 1.5, "RPBE": 1.44}]}]}